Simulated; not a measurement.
{"formula": "HfSiO4", "space_group": "I4_1/amd", "property": "a dopant's or impurity's charge states, levels and formation energy", "of": {"defect": "Be on Si's site"}, "series": ["Guests on Si's site in HfSiO4 (I4_1/amd)", "Be on Si's site in different crystals"], "results": {"r²SCAN": {"method": {"name": "r²SCAN supercell at one k-point, searched from several starting structures in PBEsol, corrected for its size, and set against HSE06's band edges, with the energies of the states that are stable or nearly so from a larger supercell of 252 atoms", "program": "VASP 6.6.1 for the supercells and the alignment of the band edges, and our DFT code for the host's permittivities, gap in HSE06 and competing phases, with our own scripts for the search, the relaxations and the size correction", "known_error": "As it's run here, against 16 measured levels of s and p elements on a site (12 in Si or Ge), this method was 0.09 eV off on average, or 7% of the gap (34% at worst), where guessing mid-gap is 31% off. That passed our mark. It gave no value for 2 more. The tests of the method as it's run here weren't blind: the calculation, and our rules for which values count, were refined after results on those cases had been seen, though nothing was fitted to them. Localised holes have come out as much as 0.8 eV too deep, which for Zn in Ga₂O₃ was 108% of the measured depth. Formation energies were checked only for 8 interstitial 3d metals in Si, and were 0.43 eV (16%) from measured ones on average, and mostly too low.", "formation_energies": "They are VASP's, all raised by 0.09 eV, which is our DFT code's difference from it on single points at a charge of −2, each with its own elements. That is because VASP's PAW files here are lighter."}, "values": {"host_band_gap_in_HSE06_eV": 7.25, "stable_charges": [-1, -2], "further_charges_may_be_stable": true, "transition_levels": [{"charges": "-1/-2", "rests_on": "the carrier's orbital in the distorted cell without it, which avoids self-interaction", "above_valence_band_eV": 2.02, "below_conduction_band_eV": 5.23, "kind": "hole localised at the defect"}], "formation_energy_with_fermi_level_at_valence_band_top_eV": {"-1": 5.11, "-2": 7.13}, "formation_energy_with_fermi_level_in_mid_gap_eV": -0.11, "growth_for_these_energies": {"favours_the_defect": "most", "chemical_potentials_from_elements_at_0_K_eV": {"Be": -4.85, "Si": -7.1}, "in_equilibrium_with": ["O₂ gas at 1000 K and 1 bar", "solid BeO from the Materials Project", "solid HfO₂ from the Materials Project"]}, "unpaired_electrons": {"-1": 1, "-2": 0}, "capture_of_a_carrier": {"charge_before": -1, "captures": "electron", "zero_phonon_line_eV": 5.23, "relaxation_energy_eV": 1.36, "mean_phonon_energy_meV": 63, "huang_rhys_factor": 21.7, "classical_barrier_to_nonradiative_capture_eV": 2.75, "emission_peak_if_radiative_eV": 3.87, "emission_width_at_300_K_eV": 0.75}}, "bader_charges": {"method": "Bader's partition of r²SCAN's density in our DFT code, on VASP's structures and spins, in units of e. They are usually much smaller than formal charges.", "by_the_cell's_charge": {"+1": {"guest": 1.76, "atom_that_it_replaces": 3.32, "nearest_neighbours": [{"element": "O", "count": 4, "mean_charge": -1.05, "in_the_perfect_crystal": -1.53}]}, "−2": {"guest": 1.76, "atom_that_it_replaces": 3.32, "nearest_neighbours": [{"element": "O", "count": 4, "mean_charge": -1.42, "in_the_perfect_crystal": -1.53}]}}}, "second_code": {"method": "Our DFT code repeated the stable states in r²SCAN as single points on VASP's structures and spins, with its own PAW files and its own energies of the elements. It then searched each for a lower electronic state, with the spin free and the atoms held. The structures, the band edges, any change in a larger supercell and any hydrogen-like estimate are taken from the first calculation, so those aren't checked. For a localised carrier only the closed shell at its structure was repeated, since its energy is taken from that.", "levels_above_valence_band": {"(−1/−2)": {"VASP_eV": 2.02, "dft_eV": 2.03, "difference_as_percent_of_the_gap": 0.1}}, "formation_energy_from_the_elements_in_mid_gap": {"VASP_eV": 2.04, "dft_eV": 2.14, "difference_as_percent": 4.6}, "search_by_charge": {"+1": "It found no state more than 0.05 eV lower.", "−2": "It found no state more than 0.05 eV lower."}}}, "HSE06": {"method": {"name": "HSE06 supercell at one k-point, with the atoms relaxed from where r²SCAN left them after a search in PBEsol, and also from where the other hybrid did, and corrected for its size, with r²SCAN's changes of energy in a larger supercell of 252 atoms", "program": "Our DFT code, after the semilocal runs in VASP 6.6.1, with our own scripts for the search, the relaxations and the size correction", "known_error": "As it's run here, against 18 measured levels of s and p elements on a site (13 in Si or Ge), this method was 0.08 eV off on average, or 9% of the gap (36% at worst), and mostly too high, where guessing mid-gap is 32% off. That passed our mark. The tests of the method as it's run here weren't blind: the calculation, and our rules for which values count, were refined after results on those cases had been seen, though nothing was fitted to them. It usually binds a localised hole less deeply than the study in r²SCAN does."}, "values": {"host_band_gap_eV": 7.25, "stable_charges": null, "transition_levels": [{"charges": "+2/+1", "above_valence_band_eV": null, "below_conduction_band_eV": null}, {"charges": "+1/0", "above_valence_band_eV": null, "below_conduction_band_eV": null}, {"charges": "0/-1", "above_valence_band_eV": 1.23, "below_conduction_band_eV": 6.01}, {"charges": "-1/-2", "above_valence_band_eV": 1.71, "below_conduction_band_eV": 5.54}], "capture_of_a_carrier": {"charge_before": -1, "captures": "electron", "zero_phonon_line_eV": 5.54, "relaxation_energy_eV": 1.48, "mean_phonon_energy_meV": 64, "huang_rhys_factor": 23.3, "classical_barrier_to_nonradiative_capture_eV": 2.78, "emission_peak_if_radiative_eV": 4.06, "emission_width_at_300_K_eV": 0.79}}}, "DD-RSH-CAM": {"method": {"name": "DD-RSH-CAM supercell at one k-point, with the atoms relaxed from where r²SCAN left them after a search in PBEsol, and also from where the other hybrid did, and corrected for its size, with r²SCAN's changes of energy in a larger supercell of 252 atoms", "program": "Our DFT code, after the semilocal runs in VASP 6.6.1, with our own scripts for the search, the relaxations and the size correction", "known_error": "As it's run here, against 16 measured levels of s and p elements on a site (13 in Si or Ge), this method was 0.10 eV off on average, or 10% of the gap (42% at worst), and mostly too high, where guessing mid-gap is 31% off. That passed our mark. It gave no value for 2 more. The tests of the method as it's run here weren't blind: the calculation, and our rules for which values count, were refined after results on those cases had been seen, though nothing was fitted to them. Localised holes have come out over 1 eV too deep, which for Li in MgO is over 150% of the measured depth."}, "values": {"host_band_gap_eV": 8.89, "stable_charges": null, "transition_levels": [{"charges": "+2/+1", "above_valence_band_eV": null, "below_conduction_band_eV": null}, {"charges": "+1/0", "above_valence_band_eV": null, "below_conduction_band_eV": null}, {"charges": "0/-1", "above_valence_band_eV": 2.57, "below_conduction_band_eV": 6.33}, {"charges": "-1/-2", "above_valence_band_eV": 3.05, "below_conduction_band_eV": 5.85}], "capture_of_a_carrier": {"charge_before": -1, "captures": "electron", "zero_phonon_line_eV": 5.85, "relaxation_energy_eV": 1.7, "mean_phonon_energy_meV": 63, "huang_rhys_factor": 26.8, "classical_barrier_to_nonradiative_capture_eV": 2.54, "emission_peak_if_radiative_eV": 4.15, "emission_width_at_300_K_eV": 0.84}}}}, "agreement": "This defect has no settled list of stable charges in HSE06 or DD-RSH-CAM, so the functionals aren't compared on those, or on whether it has donor or acceptor levels. Of the levels that can be compared, (0/−1) differs most: HSE06 and DD-RSH-CAM put it 17% and 29% of the way up their gaps, and differ by 12% of the gap. Levels that aren't settled in HSE06 and DD-RSH-CAM are left out of this comparison, and may differ more. These results aren't independent: the hybrids start from r²SCAN's structures and spins, or from each other's, and try no other charge, and r²SCAN takes HSE06's band edges. At a charge of +1 the two hybrids ended in different structures. Each tried the other's only where its notes say so, and no value of r²SCAN's comes from either. At a charge of +1 their spins differ, with a net moment of 3 μB in r²SCAN, 1 μB in HSE06 and 3 μB in DD-RSH-CAM.", "formation_energy_from_the_elements_in_mid_gap": {"about": "The guest comes from its element at 0 K, and any atom that it replaces returns to its own, so no compound limits their chemical potentials. The Fermi level is in the middle of HSE06's gap, and each method has its own lowest charge there. The elements have r²SCAN's structures and magnetic orders in each method, but for weak moments and moves worth under 0.05 eV, and any change that r²SCAN found in a larger supercell is added in each. Unless it's noted otherwise, the r²SCAN and rev-vdW-DF2 values are VASP's, shifted by our DFT code's difference from it on single points in r²SCAN. The HSE06 value comes from the same code and supercells as its levels, with no dispersion forces. The rev-vdW-DF2 value comes from single points in VASP on r²SCAN's structures and spins, at each charge within 0.5 eV of the lowest in r²SCAN. HSE06's and rev-vdW-DF2's formation energies haven't been checked against measurements.", "r²SCAN": {"program": "VASP, shifted towards our DFT code", "charge": -2, "energy_eV": 2.14}, "HSE06": {"program": "our DFT code", "charge": -2, "energy_eV": 2.32, "by_charge_with_fermi_level_at_valence_band_top_eV": {"0": 6.63, "−1": 7.86, "−2": 9.57}}, "rev-vdW-DF2": {"program": "VASP, shifted towards our DFT code", "charge": -2, "energy_eV": 1.81}, "agreement": {"on_the_sign": "they agree", "spread_eV": 0.51, "spread_as_percent_of_the_mean_size": 24}}, "explaining_quantities": {"about": "These are for the first supercell, and the charges that came out stable, except those whose energy is only an estimate. Each functional relaxes from the last one's structure, and stops once it's predicted to gain under 8 meV more (16 in r²SCAN, after its first step), so distances may be a few hundredths of an Å off its own minimum, or still the last one's. One k-point can split bonds that should be equal, by as much as 6% for a soft centre in a narrow gap, and so a splitting of that size doesn't show a real distortion. A guest's move off its site may be false too. Orbitals are Kohn–Sham ones at the supercell's one k-point, which misses the band edges, and count from that functional's own valence-band top with no correction for the cell's charge, so they aren't transition levels. The nearest atoms needn't all be bonded.", "host_band_edges_on_r²SCAN's_structure_with_the_mean_potentials_aligned": {"r²SCAN": {"valence_band_top_eV": 0.0, "conduction_band_bottom_eV": 5.95}, "HSE06": {"valence_band_top_eV": -0.82, "conduction_band_bottom_eV": 6.43}}, "host_static_permittivity_in_r²SCAN_principal_values": [11.6, 11.6, 11.6], "r²SCAN": {"moments_and_shares": "within VASP's atomic spheres", "nearest_atoms_of_the_replaced_atom_Å": {"O": [1.63, 1.63, 1.63, 1.63]}, "by_charge": {"+1": {"is_settled": false, "nearest_atoms_Å": {"O": [1.58, 1.61, 1.62, 1.62]}, "guest_off_its_site_Å": 0.03, "largest_move_of_a_host_atom_Å": 0.12, "the_cell's_moment_μB": 3, "moment_on_the_guest_μB": -0.04, "highest_filled_orbital": {"eV": 0.0, "percent_on_the_guest": 0}, "lowest_empty_orbital": {"eV": 0.33, "percent_on_the_guest": 0}}, "-1": {"nearest_atoms_Å": {"O": [1.61, 1.61, 1.62, 1.69]}, "guest_off_its_site_Å": 0.12, "largest_move_of_a_host_atom_Å": 0.13, "percent_of_the_trapped_carrier_on_the_guest": 0}, "-2": {"nearest_atoms_Å": {"O": [1.63, 1.64, 1.64, 1.65]}, "guest_off_its_site_Å": 0.01, "largest_move_of_a_host_atom_Å": 0.15, "the_cell's_moment_μB": 0, "highest_filled_orbital": {"eV": 0.33, "percent_on_the_guest": 0}, "lowest_empty_orbital": {"eV": 5.91, "percent_on_the_guest": 0}}}}, "HSE06": {"moments_and_shares": "Hirshfeld's and Voronoi's, in our DFT code", "nearest_atoms_of_the_replaced_atom_Å": {"O": [1.62, 1.62, 1.62, 1.62]}, "by_charge": {"+2": {"is_settled": false, "nearest_atoms_Å": {"O": [1.43, 1.52, 1.62, 1.62]}, "guest_off_its_site_Å": 0.43, "largest_move_of_a_host_atom_Å": 0.55, "the_cell's_moment_μB": 2, "moment_on_the_guest_μB": 0.04, "highest_filled_orbital": {"eV": -0.03, "percent_on_the_guest": 0}, "lowest_empty_orbital": {"eV": 1.39, "percent_on_the_guest": 3}}, "+1": {"is_settled": false, "nearest_atoms_Å": {"O": [1.46, 1.46, 1.64, 1.65]}, "guest_off_its_site_Å": 0.44, "largest_move_of_a_host_atom_Å": 0.55, "the_cell's_moment_μB": 1, "moment_on_the_guest_μB": 0.01, "highest_filled_orbital": {"eV": 0.08, "percent_on_the_guest": 1}, "lowest_empty_orbital": {"eV": 2.04, "percent_on_the_guest": 1}}, "0": {"is_settled": false, "nearest_atoms_Å": {"O": [1.57, 1.57, 1.68, 1.68]}, "guest_off_its_site_Å": 0.19, "largest_move_of_a_host_atom_Å": 0.1, "the_cell's_moment_μB": 2, "moment_on_the_guest_μB": 0.03, "highest_filled_orbital": {"eV": 0.13, "percent_on_the_guest": 1}, "lowest_empty_orbital": {"eV": 2.0, "percent_on_the_guest": 2}}, "-1": {"is_settled": false, "nearest_atoms_Å": {"O": [1.6, 1.6, 1.61, 1.71]}, "guest_off_its_site_Å": 0.15, "largest_move_of_a_host_atom_Å": 0.13, "the_cell's_moment_μB": 1, "moment_on_the_guest_μB": 0.01, "highest_filled_orbital": {"eV": 0.28, "percent_on_the_guest": 1}, "lowest_empty_orbital": {"eV": 2.41, "percent_on_the_guest": 1}}, "-2": {"is_settled": false, "nearest_atoms_Å": {"O": [1.63, 1.64, 1.64, 1.64]}, "guest_off_its_site_Å": 0.01, "largest_move_of_a_host_atom_Å": 0.15, "the_cell's_moment_μB": 0, "highest_filled_orbital": {"eV": 0.46, "percent_on_the_guest": 1}, "lowest_empty_orbital": {"eV": 7.2, "percent_on_the_guest": 0}}}}, "DD-RSH-CAM": {"moments_and_shares": "Hirshfeld's and Voronoi's, in our DFT code", "nearest_atoms_of_the_replaced_atom_Å": {"O": [1.61, 1.61, 1.61, 1.61]}, "by_charge": {"+2": {"is_settled": false, "nearest_atoms_Å": {"O": [1.42, 1.53, 1.62, 1.62]}, "guest_off_its_site_Å": 0.43, "largest_move_of_a_host_atom_Å": 0.55, "the_cell's_moment_μB": 2, "moment_on_the_guest_μB": 0.04, "highest_filled_orbital": {"eV": -0.02, "percent_on_the_guest": 0}, "lowest_empty_orbital": {"eV": 3.69, "percent_on_the_guest": 3}}, "+1": {"is_settled": false, "nearest_atoms_Å": {"O": [1.52, 1.64, 1.64, 1.64]}, "guest_off_its_site_Å": 0.17, "largest_move_of_a_host_atom_Å": 0.12, "the_cell's_moment_μB": 3, "moment_on_the_guest_μB": 0.06, "highest_filled_orbital": {"eV": 0.02, "percent_on_the_guest": 1}, "lowest_empty_orbital": {"eV": 4.21, "percent_on_the_guest": 3}}, "0": {"is_settled": false, "nearest_atoms_Å": {"O": [1.57, 1.57, 1.68, 1.68]}, "guest_off_its_site_Å": 0.21, "largest_move_of_a_host_atom_Å": 0.1, "the_cell's_moment_μB": 2, "moment_on_the_guest_μB": 0.04, "highest_filled_orbital": {"eV": 0.16, "percent_on_the_guest": 1}, "lowest_empty_orbital": {"eV": 4.5, "percent_on_the_guest": 2}}, "-1": {"is_settled": false, "nearest_atoms_Å": {"O": [1.6, 1.6, 1.61, 1.72]}, "guest_off_its_site_Å": 0.17, "largest_move_of_a_host_atom_Å": 0.13, "the_cell's_moment_μB": 1, "moment_on_the_guest_μB": 0.02, "highest_filled_orbital": {"eV": 0.3, "percent_on_the_guest": 1}, "lowest_empty_orbital": {"eV": 4.94, "percent_on_the_guest": 2}}, "-2": {"is_settled": false, "nearest_atoms_Å": {"O": [1.64, 1.65, 1.65, 1.65]}, "guest_off_its_site_Å": 0.01, "largest_move_of_a_host_atom_Å": 0.15, "the_cell's_moment_μB": 0, "highest_filled_orbital": {"eV": 0.5, "percent_on_the_guest": 1}, "lowest_empty_orbital": {"eV": 8.84, "percent_on_the_guest": 0}}}}}, "structure": {"host": {"relaxed_in": "r²SCAN", "relaxed_by": "our DFT code", "origin_choice": 2, "cell": {"a": 6.581, "c": 5.971}, "sites": [["Hf", "4a", 0, 0.75, 0.125], ["Si", "4b", 0, 0.25, 0.375], ["O", "16h", 0, 0.0654, 0.1948]], "starting_structure": "a measured one from the Crystallography Open Database"}, "defect_in_r²SCAN": {"supercell_vectors_Å": [[6.581, -6.581, 5.971], [6.581, 6.581, 5.971], [-6.581, -6.581, 5.971]], "the_16_nearest_atoms_from_the_guest_by_charge_Å": {"+1, not settled": [["O", 0.0, 1.21, -1.03], ["O", 1.22, -0.02, 1.05], ["O", -1.23, -0.02, 1.05], ["O", -0.01, -1.26, -1.02], ["Hf", 0.01, 0.01, -2.95], ["Hf", 0.0, 0.01, 3.03], ["O", -0.01, -2.01, 2.5], ["O", -2.04, -0.05, -2.5], ["O", 2.05, -0.05, -2.51], ["O", -0.01, 2.04, 2.55], ["O", -3.3, 1.19, -0.37], ["O", 3.3, 1.19, -0.38], ["Hf", 0.0, 3.22, -1.46], ["O", 1.22, 3.3, 0.44], ["O", -1.23, 3.3, 0.44], ["O", 1.21, -3.31, 0.41]], "-1": [["O", 0.08, 1.22, -1.05], ["O", 0.08, -1.22, -1.05], ["O", -1.1, 0.0, 1.19], ["O", 1.33, 0.0, 1.05], ["Hf", 0.11, 0.0, -2.8], ["Hf", 0.05, 0.0, 2.98], ["O", -2.0, 0.0, -2.54], ["O", 0.15, 2.06, 2.6], ["O", 0.15, -2.06, 2.6], ["O", 2.21, 0.0, -2.52], ["O", -3.18, 1.22, -0.37], ["O", -3.18, -1.22, -0.37], ["Hf", -3.09, 0.0, 1.54], ["Si", -3.19, 0.0, -1.44], ["O", -1.11, 3.29, 0.47], ["O", -1.11, -3.3, 0.47]], "-2": [["O", 0.0, 1.21, -1.09], ["O", 1.22, -0.01, 1.1], ["O", -1.22, -0.01, 1.1], ["O", 0.0, -1.23, -1.1], ["Hf", 0.0, -0.01, -2.83], ["Hf", 0.0, -0.01, 2.84], ["O", 0.0, 2.1, 2.59], ["O", 2.1, -0.01, -2.58], ["O", -2.1, -0.01, -2.59], ["O", 0.0, -2.11, 2.59], ["Hf", 0.0, 3.18, -1.49], ["Hf", 3.19, -0.01, 1.49], ["Hf", -3.19, -0.01, 1.49], ["Hf", 0.0, -3.2, -1.49], ["O", 1.22, 3.29, 0.43], ["O", -1.23, 3.29, 0.42]]}}}, "notes": {"on all the methods": ["Charges from +2 to −2 were calculated, in a supercell of 96 atoms whose images lie 11.1 Å apart. There, at one mean-value k-point, away from Γ, VASP relaxed 53 defect structures with PBEsol, and then, with r²SCAN, the best at each charge that the defect held. A relaxation stops, often at its first step in the second functional, once it is predicted to gain under 4 meV more in the first or 8 meV in the second (16 after its first step), and that gain is counted. One that runs out of steps may have up to 50 meV left. The size correction (after Kumagai and Oba) uses a static permittivity of 11.6. Of the structures in PBEsol, 28 began from random distortions, at charges of +2, +1, 0, −1 and −2, and eleven of these came to no usable end. Where PBEsol left other forms near the best there, the lowest few were relaxed in r²SCAN too. Last, four in PBEsol began from the best structure of a nearby charge. That stage found no clearly lower state that is counted.", "Only the nearest neighbours are listed, so longer bonds may be left out.", "Every value leaves out spin–orbit coupling, which in r²SCAN hardly changes the host's gap.", "The host was relaxed with its symmetry kept. On a coarser k-mesh that both codes took, VASP's gap with the supercell's PAW files differs from our DFT code's in HSE06 by −0.108 eV (−1.5%), and in DD-RSH-CAM by −0.195 eV (−2.2%). The conduction-band bottom is set by our DFT code's gap, so depths below it from VASP's cells would change by as much against VASP's own.", "DD-RSH-CAM's share of exact exchange comes from the electronic permittivity in r²SCAN, and wasn't made self-consistent. Fitted to the screening in the random-phase approximation on r²SCAN's bands, its inverse range is 1.49 Å⁻¹.", "The search can still miss a lower structure. In 91 settled defects of a random sample, twelve further random starting structures at each charge that they held lowered the least energy at some Fermi level by over 0.1 eV in 11, in r²SCAN's first supercell. The median of those falls was 0.4 eV (17% of the gap), and the largest 1.9 eV. Counting unstable charges too, 27 of 424 states fell by over 0.1 eV. This record's values include no such further random structures.", "To scale any error here, 0.1 eV is 1.4% of this crystal's gap in HSE06. The tests and other runs of ours that the methods' notes cite mostly used earlier builds of the programs."], "on r²SCAN": ["Aligned by the mean electrostatic potential, HSE06's valence-band top lies 0.82 eV below r²SCAN's, and its conduction-band bottom 0.48 eV above r²SCAN's, whose gap is 5.95 eV with the supercell's settings. Unless it is said below, a deep level stays put while those edges move, so its depth changes by that edge's shift.", "With r²SCAN, VASP also relaxed the states that are stable or nearly so in a larger supercell, of 252 atoms whose images lie 14.5 Å apart, and corrected them likewise. That changed their energies by −0.01 eV at +1, 0.00 eV at 0, −0.02 eV at −1 with the hole trapped and +0.02 eV at −2. The results include those changes, while the structures and the relaxation that follows a capture are the first cell's. Any other charge takes the change of the nearest one that was repeated without a trapped carrier. Counting from the valence-band top, the first cell alone gave (+1/−1) unsettled at 0.90 eV; (−1/−2) at 1.98 eV.", "At the level (−1/−2) the hole is localised on a single O (one with 1 Be and 2 Hf neighbours). Its energy is taken from the orbital that it empties, in the distorted cell with that orbital filled, since r²SCAN would spread it out, and moves with the valence-band top from r²SCAN to HSE06.", "At a charge of −2, it has 4 O at 1.64 Å, where Si had 4 O at 1.62 Å. At a charge of +1, with three unpaired electrons and 65% of the atoms' spin on three O, it has 4 O at 1.58 to 1.62 Å, where Si had 4 O at 1.62 Å. At a charge of −1 the defect has the localised hole. 81% of its orbital is on one O. The O's bond to Be, of 1.64 Å, lengthens by 0.05 Å, and its 2 bonds to Hf, of 2.01 to 2.12 Å, lengthen by 0.20 Å.", "At a charge of −1 the defect can capture an electron from the conduction-band bottom, which frees 5.23 eV. The atoms then move, by 3.0 amu^½ Å in mass-weighted distance, and give 1.36 eV to phonons, so the emission peaks at 3.87 eV. Of that relaxation, 0.41 eV is the correction for the cell's size, mostly for the ions' polarisation beyond it. The motion and its forces are only those within the cell. By the forces that set off that motion, the phonons' mean energy is 63 meV, and so the Huang–Rhys factor is 22. That makes the band 0.69 eV wide at half its height in the cold, and 0.75 eV at 300 K. The two states' parabolas cross 2.7 eV up, which is the classical barrier to capture without light. Any error in HSE06's gap passes into these energies. Stiff modes rule the phonons' mean energy, so the Huang–Rhys factor is a lower bound. The electron is taken from its band's edge, though by this method it first traps itself in this crystal, by 0.55 eV, which would lower the zero-phonon line by as much. In our tests of an earlier version of this method in GaN, emission peaks were 0.15 to 0.9 eV too low, or 4 to 26% of its gap.", "The spin isn't settled, since in the first supercell, with one unpaired electron the charge of +1 lies only about 0.08 eV higher than with three.", "At a charge of +1, but for the move of the valence-band top to HSE06's, holes are bound hardly more deeply than in the perfect crystal, if at all, and may lie on the host. So that charge isn't counted. By this method a hole also traps itself in the perfect crystal, by 0.36 eV, so no more than the rest of its depth binds it to the defect. Whether a charge more positive than −1 is stable isn't known, since that turns on an energy that this method can't give.", "These numbers aren't settled, and are only for information. With the Fermi level at the valence-band top, the formation energy came out at 3.33 eV at a charge of +1 and 4.31 eV at 0. Counted from the valence-band top, the runs put the level (+1/−1) at 0.89 eV.", "O₂ is taken as no richer than at 1000 K and 1 bar, and all else is at 0 K. With the Fermi level less than 3.68 eV below the conduction-band bottom its energy is below zero, so it would form until it had pushed the Fermi level back.", "HSE06 often makes so wide a gap too narrow, by a few tenths of an eV or, in the widest, by over 2 eV, so levels may lie further from one edge or both than is given, and one just inside the true gap may be missed. The edges' error also passes into the formation energies of charged states, and of those with a shallow or localised carrier.", "The chemical potentials rest on energies at 0 K in r²SCAN, by our DFT code, of the elements, the host and any competing phases, each relaxed within its symmetry and searched for lower magnetic states in small cells. Those phases were picked from lists of known and predicted crystals by earlier calculations and learned potentials' estimates, so one may have been missed. Unmeasured cells that seem to be only the host with a little of the guest weren't counted.", "Between the charges +1 and −2 this Be's Bader charge changes by only 0.01 e, so the carriers that make that difference probably lie mostly on the host's atoms."], "on HSE06": ["Our DFT code then relaxed the perfect cell and eight of the defect's structures in HSE06, on the same lattice. The perfect cell's atoms moved by up to 0.01 Å, which gained 0.07 eV, and the defect's structures were given the same moves beforehand. The valence-band top and the gap of 7.24 eV are HSE06's by our DFT code for the crystal's own cell, whose atoms were relaxed likewise, but on a k-mesh and with its symmetry kept. That hardly changed the gap.", "The study in r²SCAN has these doubts. At a charge of +1, but for the move of the valence-band top to HSE06's, holes are bound hardly more deeply than in the perfect crystal, if at all, and may lie on the host. So that charge isn't counted. By this method a hole also traps itself in the perfect crystal, by 0.36 eV, so no more than the rest of its depth binds it to the defect. Whether a charge more positive than −1 is stable isn't known, since that turns on an energy that this method can't give. The hybrid started only from its structures and what those became in the other hybrid, so a level beside a charge of +1 isn't settled here either.", "At each structure's end our DFT code searched for a lower electronic state, with the net spin free. The atoms were held in that search, so it can miss a state that is lower only once they have moved. For the states that count it found none more than 0.03 eV lower.", "At a charge of +2 the defect was also relaxed from the structure and spin that it has in DD-RSH-CAM, which gave no clearly lower state that it holds tightly.", "With r²SCAN, VASP also relaxed the states that are stable or nearly so in a larger supercell, of 252 atoms whose images lie 14.5 Å apart, and corrected them likewise. That changed their energies by −0.01 eV at +1, 0.00 eV at 0, −0.02 eV at −1 and +0.02 eV at −2. HSE06 wasn't run in that cell, and its energies at those charges are given the same changes. Any other charge takes the change of the nearest one that was repeated without a trapped carrier. Where its own hole is spread and not trapped, that state takes the change of the one without it.", "As the Fermi level rises through the gap, the defect's charge seems to go from +2 to +1, then 0, then −1, then −2. (+2/+1) isn't settled, and came out 0.18 eV above the valence-band top and 7.07 eV below the conduction-band bottom. (+1/0) isn't settled, and came out 1.10 eV above the valence-band top and 6.15 eV below the conduction-band bottom. (0/−1) lies 1.23 eV above the valence-band top and 6.01 eV below the conduction-band bottom. (−1/−2) lies 1.71 eV above the valence-band top and 5.54 eV below the conduction-band bottom.", "Counting from the valence-band top, the study from r²SCAN's energies, in the same gap, has (+1/−1) unsettled at 0.89 eV; (−1/−2) at 2.02 eV. That study's energy at a charge of −1 isn't plain r²SCAN's, whose self-interaction tends to spread a carrier. The trapped hole's energy is taken from its orbital, as calculated in the same structure without that carrier. Not all of that study's levels are settled.", "At a charge of −2, it has 4 O at 1.64 Å, where Si had 4 O at 1.62 Å. At a charge of −1, with one unpaired electron and 83% of the atoms' spin on one O, it has 4 O at 1.60 to 1.71 Å, where Si had 4 O at 1.62 Å. At a charge of 0, with two unpaired electrons and 84% of the atoms' spin on two O, it has 4 O at 1.57 to 1.68 Å, where Si had 4 O at 1.62 Å. At a charge of +1, with one unpaired electron and 92% of the atoms' spin on two O, it has 4 O at 1.46 to 1.65 Å, where Si had 4 O at 1.62 Å, and lies 0.4 Å off the site, and two O have formed a bond of 1.32 Å. At a charge of +2, with two unpaired electrons and 85% of the atoms' spin on three O, it has 4 O at 1.43 to 1.62 Å, where Si had 4 O at 1.62 Å, and lies 0.4 Å off the site, and two O have formed a bond of 1.32 Å.", "The defect's own relaxation in HSE06 gained 0.31 eV at +2, 0.38 eV at +1, 0.54 eV at 0, 0.02 eV at −1 and 0.02 eV at −2. With self-interaction taken out, the study in r²SCAN traps a hole 2.02 eV from the valence-band top, at a charge of −1. Methods can differ by half an eV or more on such a carrier, even on one structure.", "At a charge of −1 the defect can capture an electron from the conduction-band bottom, which frees 5.54 eV. The atoms then move, by 3.0 amu^½ Å in mass-weighted distance, and give 1.48 eV to phonons, so the emission peaks at 4.06 eV. Of that relaxation, 0.39 eV is the correction for the cell's size, mostly for the ions' polarisation beyond it. The motion and its forces are only those within the cell. By the forces that set off that motion, the phonons' mean energy is 64 meV, and so the Huang–Rhys factor is 23. That makes the band 0.72 eV wide at half its height in the cold, and 0.79 eV at 300 K. The two states' parabolas cross 2.8 eV up, which is the classical barrier to capture without light. Any error in HSE06's gap passes into these energies. Stiff modes rule the phonons' mean energy, so the Huang–Rhys factor is a lower bound. This hybrid's light, as it's calculated here, wasn't checked against measurement.", "That near the valence-band top, and at so high a charge, (+2/+1) may not lie in the gap at all, given the error of the correction for the cell's size.", "HSE06 often makes so wide a gap too narrow, by a few tenths of an eV or, in the widest, by over 2 eV, so levels may lie further from one edge or both than is given, and one just inside the true gap may be missed.", "The search can miss holes that are trapped on separate anions, and the hybrid was given a further start for them only where its notes say so, on one choice of atoms. So a state with several holes may lie lower than any here, by some tenths of an eV or more, which would move or add levels on the valence band's side."], "on DD-RSH-CAM": ["Our DFT code then relaxed the perfect cell and nine of the defect's structures in DD-RSH-CAM, on the same lattice. The perfect cell's atoms moved by up to 0.01 Å, which gained 0.30 eV, and the defect's structures were given the same moves beforehand. The valence-band top and the gap of 8.89 eV are DD-RSH-CAM's by our DFT code for the crystal's own cell, whose atoms were relaxed likewise, but on a k-mesh and with its symmetry kept. That narrowed the gap by 0.03 eV. DD-RSH-CAM's share of exact exchange falls from 100% at short range to 27% at long range, which is the inverse of the crystal's electronic permittivity, and is half way between at 0.3 Å. Where a band edge is made of d levels whose shell isn't full, DD-RSH-CAM's gap can be far too wide: by 1 to 3 eV in the monoxides from MnO to NiO (Liu et al., 2020, J. Phys.: Condens. Matter 32, 015502). In our tests it is 0.7 eV too wide in TiO₂, whose shell is empty, and in LiCoO₂, whose cobalt has no moment, it is 6.5 eV where HSE06 gives 4.2.", "The study in r²SCAN has these doubts. At a charge of +1, but for the move of the valence-band top to HSE06's, holes are bound hardly more deeply than in the perfect crystal, if at all, and may lie on the host. So that charge isn't counted. By this method a hole also traps itself in the perfect crystal, by 0.36 eV, so no more than the rest of its depth binds it to the defect. Whether a charge more positive than −1 is stable isn't known, since that turns on an energy that this method can't give. The hybrid started only from its structures and what those became in the other hybrid, so a level beside a charge of +1 isn't settled here either.", "At each structure's end our DFT code searched for a lower electronic state, with the net spin free. The atoms were held in that search, so it can miss a state that is lower only once they have moved. For the states that count it found none more than 0.03 eV lower.", "At a charge of +2 the defect was also relaxed from the structure and spin that it has in HSE06, which gave no clearly lower state that it holds tightly. At a charge of +1 the defect was also relaxed from the structure and spin that it has in HSE06, which gave no clearly lower state that it holds tightly.", "With r²SCAN, VASP also relaxed the states that are stable or nearly so in a larger supercell, of 252 atoms whose images lie 14.5 Å apart, and corrected them likewise. That changed their energies by −0.01 eV at +1, 0.00 eV at 0, −0.02 eV at −1 and +0.02 eV at −2. DD-RSH-CAM wasn't run in that cell, and its energies at those charges are given the same changes. Any other charge takes the change of the nearest one that was repeated without a trapped carrier. Where its own hole is spread and not trapped, that state takes the change of the one without it.", "As the Fermi level rises through the gap, the defect's charge seems to go from +2 to +1, then 0, then −1, then −2. (+2/+1) isn't settled, and came out 1.16 eV above the valence-band top and 7.73 eV below the conduction-band bottom. (+1/0) isn't settled, and came out 2.12 eV above the valence-band top and 6.77 eV below the conduction-band bottom. (0/−1) lies 2.57 eV above the valence-band top and 6.33 eV below the conduction-band bottom. (−1/−2) lies 3.05 eV above the valence-band top and 5.85 eV below the conduction-band bottom.", "Counting from the valence-band top, the study from r²SCAN's energies, in HSE06's gap of 7.2 eV, has (+1/−1) unsettled at 0.89 eV; (−1/−2) at 2.02 eV. That puts (−1/−2) 5.23 eV below HSE06's conduction-band bottom. That study's energy at a charge of −1 isn't plain r²SCAN's, whose self-interaction tends to spread a carrier. The trapped hole's energy is taken from its orbital, as calculated in the same structure without that carrier. Not all of that study's levels are settled.", "At a charge of −2, it has 4 O at 1.65 Å, where Si had 4 O at 1.61 Å. At a charge of −1, with one unpaired electron and 89% of the atoms' spin on one O, it has 4 O at 1.60 to 1.72 Å, where Si had 4 O at 1.61 Å. At a charge of 0, with two unpaired electrons and 89% of the atoms' spin on two O, it has 4 O at 1.57 to 1.68 Å, where Si had 4 O at 1.61 Å. At a charge of +1, with three unpaired electrons and 89% of the atoms' spin on three O, it has 4 O at 1.52 to 1.64 Å, where Si had 4 O at 1.61 Å. At a charge of +2, with two unpaired electrons and 91% of the atoms' spin on three O, it has 4 O at 1.42 to 1.62 Å, where Si had 4 O at 1.61 Å, and lies 0.4 Å off the site, and two O have formed a bond of 1.30 Å.", "The defect's own relaxation in DD-RSH-CAM gained 0.73 eV at +2, 0.37 eV at +1, 0.93 eV at 0, 0.04 eV at −1 and 0.02 eV at −2. With self-interaction taken out, the study in r²SCAN traps a hole 2.02 eV from the valence-band top, at a charge of −1. Methods can differ by half an eV or more on such a carrier, even on one structure.", "At a charge of −1 the defect can capture an electron from the conduction-band bottom, which frees 5.85 eV. The atoms then move, by 3.4 amu^½ Å in mass-weighted distance, and give 1.70 eV to phonons, so the emission peaks at 4.15 eV. Of that relaxation, 0.40 eV is the correction for the cell's size, mostly for the ions' polarisation beyond it. The motion and its forces are only those within the cell. By the forces that set off that motion, the phonons' mean energy is 63 meV, and so the Huang–Rhys factor is 27. That makes the band 0.77 eV wide at half its height in the cold, and 0.84 eV at 300 K. The two states' parabolas cross 2.5 eV up, which is the classical barrier to capture without light. Any error in DD-RSH-CAM's gap passes into these energies. Stiff modes rule the phonons' mean energy, so the Huang–Rhys factor is a lower bound. This hybrid's light, as it's calculated here, wasn't checked against measurement.", "The search can miss holes that are trapped on separate anions, and the hybrid was given a further start for them only where its notes say so, on one choice of atoms. So a state with several holes may lie lower than any here, by some tenths of an eV or more, which would move or add levels on the valence band's side.", "At a charge of +2, some of the holes are in a bond between the host's own O atoms. In DD-RSH-CAM the lowest such bond that we found in the perfect crystal, calculated likewise, has its own level (+2/0) 0.98 eV above the valence-band top."]}, "run_times": ["HSE06 single point, with a search for lower states, in our DFT code, 2 runs (96 atoms): 231 to 658 s each on 8 vCPUs (AMD EPYC).", "HSE06 relaxation, with a search for lower states, in our DFT code, 9 runs (96 atoms): 410 to 6,157 s each on 8 vCPUs (AMD EPYC, Intel Xeon).", "HSE06 band edges of the host in our DFT code (12 atoms): 18 s on 16 vCPUs (AMD EPYC).", "HSE06 relaxation of the host's own cell in our DFT code (12 atoms): 39 s on 8 vCPUs (AMD EPYC).", "HSE06 band edges of the host in our DFT code (12 atoms): 88 s on 8 vCPUs (Intel Xeon).", "DD-RSH-CAM single point, with a search for lower states, in our DFT code, 2 runs (96 atoms): 460 to 839 s each on 8 vCPUs (AMD EPYC).", "DD-RSH-CAM relaxation, with a search for lower states, in our DFT code, 10 runs (96 atoms): 620 to 14,874 s each on 8 vCPUs (AMD EPYC, Intel Xeon).", "DD-RSH-CAM band edges of the host in our DFT code (12 atoms): 33 s on 16 vCPUs (AMD EPYC).", "DD-RSH-CAM relaxation of the host's own cell in our DFT code (12 atoms): 637 s on 8 vCPUs (Intel Xeon).", "DD-RSH-CAM band edges of the host in our DFT code (12 atoms): 148 s on 8 vCPUs (Intel Xeon).", "HSE06 single point of a reference in our DFT code, 2 runs (2 atoms): 10 to 11 s each on 8 vCPUs (AMD EPYC).", "r²SCAN single point, with a search for lower states, in our DFT code, 4 runs (96 atoms): 58 to 227 s each on 8 vCPUs (AMD EPYC, Intel Xeon).", "r²SCAN single point of a reference in our DFT code, 2 runs (2 atoms): 3 s each on 8 vCPUs (AMD EPYC)."]}